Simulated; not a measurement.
{"formula": "YNi2Sn", "space_group": "Fm-3m", "property": "optical response and colour of a metal", "method": {"name": "r²SCAN", "program": "dft", "known_error": "In our tests on 21 metals, its reflectance near 633 nm missed the measured one by 4 percentage points in the median, but by 19 to 28 in copper, TiN and AuAl₂, and in an earlier test by 38 in VN."}, "notes": ["The spectrum is that of independent particles, without local fields or spin–orbit coupling. The free electrons' damping isn't calculated, but taken as 0.1 eV. The transitions between bands are smeared by 0.1 eV, and their lifetimes, which would smooth peaks and dips, are left out.", "A reflectance is a flat surface's at normal incidence, and the colour is that of its mirror reflection in daylight. They and ε are means over polarisations. The film is free-standing and has that mean ε, and the sunlight is AM1.5G. The sphere is far smaller than the wavelength, and a value for a range is a mean over photon energy. The dip is the lowest clear local minimum from 390 to 750 nm, and its place is only rough.", "The lowest plasmon is taken as the first energy at which ε₁ rises through zero with an ε₂ under 2, or under 5 if that zero is sharp. The strongest peak of energy loss can lie far higher. Over 8 eV ε₁ often grazes zero, so the plasmon can be many eV wide, and another zero could have counted. Its energy hasn't been tested against measurement."], "caution": "The crystal's structure or ground state is in some doubt; see the notes after the results.", "values": {"unscreened_plasma_energy_of_free_electrons_eV": 3.92, "lowest_plasmon_eV": 14.25, "interband_onset_eV": null, "reflectance_percent": {"450 nm": 38, "550 nm": 46, "633 nm": 57, "650 nm": 58}, "permittivity_at_633_nm": {"ε1": -4.7, "ε2": 16}, "dip_in_reflectance": {"wavelength_nm": 400, "reflectance_percent": 35}, "interband_ε2": {"0.5 eV": 48, "0.75 eV": 36, "1 eV": 26, "1.25 eV": 21, "1.5 eV": 21, "2 eV": 15, "3 eV": 9.0, "5 eV": 13}, "plasmonic_quality_−ε1/ε2_at_633_nm": 0.3, "colour_CIELAB": {"L*": 74, "a*": 8, "b*": 10, "C*": 12}, "sunlight_absorbed_by_an_opaque_piece_percent": 46, "daylight_through_a_10_nm_film_percent": 37, "absorption_of_a_small_sphere_in_water_um2_per_um3": {"400 to 700 nm": 20, "700 to 1350 nm": 6.0}, "mean_interband_ε2_from_800_to_2500_nm": 29}, "structure": {"cell": {"a": 6.441}, "sites": [["Y", "4a", 0, 0, 0], ["Ni", "8c", 0.25, 0.25, 0.25], ["Sn", "4b", 0.5, 0.5, 0.5]], "relaxed_in": "r²SCAN", "starting_structure": "a guess, made by putting other elements into a known structure and scaling its cell"}, "ground_state": {"method": "r²SCAN", "program": "dft", "energy_above_hull_meV_per_atom": 109, "magnetic_order": "none"}, "notes_on_the_results": {"notes": ["The mean ε₁ first rises through zero at 1.35 eV, but with an ε₂ of 20 that is too damped to count as a plasmon. The lowest zero that is sharp, or has little loss, is the plasmon at 14.25 eV.", "Up to 8 eV, the mean ε₂ of the transitions between bands has a local peak of 15 at 5.4 eV. It is already over 1 at 0.3 eV, the lowest energy that is looked at, so no onset is given. A clear window, in which it stays under 1 just above the plasmon, is looked for only where the plasmon lies under 5 eV.", "Between 0.5 and 5 eV, a small sphere of it in water absorbs with its most prominent peak at 2.28 eV, where its cross-section for each volume is 24 μm² per μm³ and ε is −0.98 + 9.6i. By 5 eV that cross-section has risen further, to 37. The sphere's plasmon needs ε₁ near −3.5 and a small ε₂.", "The remaining notes are on the crystal's structure and ground state.", "Another structure of this formula, one built by analogy with a form of YPt₂Sn, in space group P6_3/mmc, lies 79 meV per atom below the crystal."]}, "run_times": {"this_property": ["r²SCAN single point with independent-particle optics (4 atoms, 1,024 k-points, 68 bands, k·p interpolation between the k-points): 30 s on 4 vCPUs (Intel Xeon)."]}}